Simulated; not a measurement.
{"material": "amorphous Si₇₁Al₂₉ oxide", "nominal_atomic_percent": {"Al": 10.16, "O": 64.97, "Si": 24.87}, "how_its_cells_were_made": "The learned potential PET-MAD-S 1.6 cooled 6 melts of about 99 atoms (starting temperature 4100 to 4500 K) at 90 to 99 K/ps, with its pressure corrected to DFT's, to 45% of their starting temperature, and then to 300 K in a few ps. VASP, in r²SCAN+rVV10 without spin, then relaxed each glass's atoms and volume at 0 K. Springs kept the hot anions from pairing. So fast a quench leaves more disorder than a real glass has, and the composition may really crystallise or unmix.", "cell": "Number 4 of 6. One cell's values scatter about the glass's.", "atoms_in_the_cell": {"Al": 10, "O": 63, "Si": 24}, "structure": {"method": "A learned potential's quench, last relaxed in r²SCAN+rVV10 by our DFT code.", "cubic_cell_side_angstrom": 10.9, "positions_angstrom": {"Al": [[3.1, 4.93, 8.39], [10.12, 1.79, 8.38], [1.91, 2.77, 6.91], [4.17, 0.06, 3.07], [8.16, 7.35, 3.45], [4.07, 7.97, 7.24], [8.53, 2.95, 1.82], [5.97, 5.26, 9.14], [0.17, 5.7, 3.48], [0.7, 9.99, 9.98]], "O": [[5.86, 10.72, 3.25], [2.08, 9.09, 9.53], [0.39, 6.91, 6.33], [3.59, 4.47, 3.81], [9.16, 7.13, 8.2], [7.18, 9.24, 9.87], [8.4, 0.75, 3.48], [0.55, 10.78, 0.81], [8.8, 3.35, 3.45], [4.97, 6.84, 6.26], [4.97, 5.39, 10.55], [9.63, 9.06, 5.92], [0.4, 2.2, 7.28], [4.88, 4.35, 8.0], [3.45, 9.85, 4.16], [3.2, 10.79, 1.6], [2.78, 8.85, 6.51], [2.72, 4.29, 1.41], [7.82, 4.86, 8.9], [10.29, 5.23, 2.02], [2.8, 6.92, 10.89], [5.2, 7.98, 0.05], [7.39, 10.74, 6.06], [10.25, 8.93, 9.86], [10.44, 1.71, 4.76], [3.99, 1.79, 3.41], [6.77, 3.01, 9.98], [7.62, 9.85, 1.56], [0.75, 6.82, 9.17], [1.97, 2.0, 0.5], [2.15, 2.58, 5.09], [3.41, 2.32, 7.61], [6.14, 0.53, 10.8], [9.59, 6.42, 10.59], [9.95, 2.1, 1.21], [4.49, 2.6, 0.26], [6.86, 6.64, 4.29], [6.93, 2.35, 1.56], [0.25, 4.73, 4.92], [4.75, 3.15, 5.59], [9.57, 2.99, 9.55], [1.3, 1.15, 2.98], [7.47, 5.68, 6.58], [7.93, 9.14, 3.99], [8.39, 4.36, 0.59], [2.61, 3.98, 9.72], [4.91, 8.93, 8.41], [8.62, 1.09, 7.93], [8.01, 2.3, 5.67], [6.12, 1.89, 7.42], [6.4, 6.9, 8.86], [0.05, 0.75, 9.6], [1.79, 4.62, 7.1], [1.54, 0.14, 5.51], [9.95, 4.86, 7.28], [7.16, 8.21, 6.35], [9.9, 7.12, 4.09], [8.77, 0.3, 10.71], [8.17, 6.81, 1.83], [4.24, 6.34, 2.03], [3.17, 6.75, 8.36], [1.01, 8.75, 4.56], [1.76, 6.18, 3.05]], "Si": [[3.05, 5.37, 2.58], [5.91, 8.3, 9.49], [2.19, 7.49, 9.52], [6.51, 6.8, 5.84], [7.38, 10.47, 3.03], [8.24, 3.69, 9.96], [3.7, 2.98, 4.38], [10.19, 0.92, 0.2], [7.39, 10.41, 0.05], [4.85, 2.86, 7.17], [9.16, 5.81, 1.09], [8.92, 2.06, 4.36], [8.05, 9.34, 5.69], [2.28, 9.59, 5.19], [2.99, 3.26, 0.21], [7.52, 1.29, 6.82], [6.01, 2.11, 0.27], [1.08, 1.35, 4.55], [8.63, 5.71, 7.67], [1.88, 0.75, 1.52], [10.7, 8.0, 5.27], [4.36, 6.66, 0.45], [10.15, 7.4, 9.45], [0.38, 5.28, 6.41]]}}, "density": {"method": "The volume that VASP's r²SCAN+rVV10 gave after the learned potential's quench.", "known_error": "It was 4% from the measured density (root mean square) in 45 oxide glasses and dense films.", "g_per_cm3": 2.5}, "thermal_conductivity": {"method": "Calculated by the harmonic theory of Allen and Feldman, in r²SCAN+rVV10 without spin, by our plane-wave PAW DFT code. That relaxed the cell's atoms again at its volume, to 0.003 eV/Å, and found its force constants by perturbation theory, at 500 eV and Γ. They were interpolated to 4×4×4 wavevectors, with the long-ranged forces of the Born charges. A mode's diffusivity sums its couplings to the others by the heat flux, and we gave that sum's delta function a Gaussian's standard deviation of 1.6 meV, which is four spacings of the lower half of the modes. The modes have Bose–Einstein statistics, and the structure is frozen at every temperature. Anharmonicity, the long free paths of sound waves, any electrons' heat and a film's interfaces are left out.", "known_error": "It usually reads low, and it failed its check on films. For about 55 bulk oxide glasses at room temperature, it gave a median 0.8 of the measured value, and 0.65 to 1.1 for eight in ten. About a quarter of those were measured as diffusivities, which we multiplied by our own heat capacities. For 19 oxide and nitride films the median was 0.8 too, but that range was 0.5 to 1.6, and it predicted the changes between one laboratory's films no better than assuming none. In–Zn and In–Ga–Zn oxides read 0.45 to 0.75, and no oxide of Hf or Zr could be checked. Other temperatures are nearly unchecked, and the cold values can be much lower still, as Si₃N₄'s was at 100 K.", "at_300_k_w_per_m_k": 0.953, "along_x_y_and_z_at_300_k_w_per_m_k": [1.08, 0.835, 0.943], "by_temperature_w_per_m_k": {"100 K": 0.443, "150 K": 0.635, "200 K": 0.773, "250 K": 0.875, "300 K": 0.953, "400 K": 1.06, "500 K": 1.13, "600 K": 1.17}}, "dielectric_response": {"method": "Perturbation theory in r²SCAN+rVV10 by our DFT code, on a shifted 2×2×2 mesh, with the ions' part from the harmonic modes at Γ. One soft mode can dominate that part in a cell.", "known_error": "These weren't themselves checked against measurements. In 356 oxide cells both constants were a median 2% above those of a method in VASP, whose static constant erred by about 25% against measured oxides. That one was 1.6 to 1.8 times too high for five of nine films with much La or Zr, and only 0.4 to 0.6 of the four highest measured constants, those of Nb₂O₅, SrTa₂O₆, LaLuO₃ and a bismuth borate.", "electronic_dielectric_constant": 2.35, "static_dielectric_constant": 5.01, "mean_born_charges_e": {"Al": 2.7, "O": -1.65, "Si": 3.2}}, "run_times": ["r²SCAN+rVV10 relaxation, perturbation theory with a field and Allen–Feldman sums in our DFT code (97 atoms): 362 s on 16 vCPUs (AMD EPYC)."]}